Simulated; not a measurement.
{"formula": "Hf5Rh4Pd", "space_group": "P4/mmm", "property": "relaxed structure and formation energy", "method": {"name": "r²SCAN", "program": "dft", "known_error": "On alloys and other crystals with few anions or none in our tests, it missed measured formation enthalpies by 0.05 eV per atom and volumes by 1.5% on average. Its competing phases and elements may have used any of our builds. Put on one zero, their energies agreed within 0.13 meV per atom in nine of ten, but about one magnetic run in fifty ended in another state."}, "notes": ["A learned potential took the relaxation's first steps, and DFT finished it. No distortion of lower symmetry was looked for, except any that an order of spins or orbitals brings, so the crystal may be unstable against one.", "The values with spin–orbit coupling rest on a further run, with no atom moved. All the others leave it out.", "The hull is built from a list of measured and predicted phases of these elements, in the same method. Most of those were relaxed by a learned potential and then loosely by DFT, which in a few left the potential's cell as it was.", "In our tests the cohesive energies of 22 transition metals missed by 0.4 eV per atom on average, and a compound carries its elements' errors in proportion.", "The states at the Fermi level are averaged over about 0.1 eV.", "A label such as Hf1 counts that element's sites, in the structure's order.", "The formation energy is relative to hcp Hf, fcc Rh and fcc Pd (ferromagnetic in r²SCAN, unlike the real metal; the moments lower that metal by about 10 meV per Pd atom).", "Our list of phases has no other structure of this formula, so none was compared."], "structure": {"cell": {"a": 3.266, "c": 16.33}, "sites": [["Hf", "1a", 0, 0, 0], ["Hf", "2g", 0, 0, 0.1972], ["Hf", "2g", 0, 0, 0.3952], ["Rh", "2h", 0.5, 0.5, 0.0972], ["Rh", "2h", 0.5, 0.5, 0.2936], ["Pd", "1d", 0.5, 0.5, 0.5]], "relaxed_in": "r²SCAN", "before_relaxation": {"source": "a calculated one from the Alexandria database", "space_group": "P4/mmm", "cell": {"a": 3.27, "c": 16.49}, "sites": [["Hf", "1a", 0, 0, 0], ["Hf", "2g", 0, 0, 0.1973], ["Hf", "2g", 0, 0, 0.3957], ["Rh", "2h", 0.5, 0.5, 0.0976], ["Rh", "2h", 0.5, 0.5, 0.294], ["Pd", "1d", 0.5, 0.5, 0.5]]}}, "values": {"formation_energy_eV_per_atom": -0.825, "energy_above_hull_meV_per_atom": 68, "cohesive_energy_eV_per_atom": 6.59, "band_gap_eV": 0.0, "states_at_fermi_level_per_eV_per_atom": 0.71, "unenhanced_sommerfeld_coefficient_mJ_per_K2_per_mol_of_atoms": 1.66, "density_g_per_cm3": 13.45, "volume_Å3_per_atom": 17.42, "magnetic_order": "none", "formation_energy_with_spin_orbit_eV_per_atom": -0.831, "band_gap_with_spin_orbit_eV": 0.0, "states_at_fermi_level_with_spin_orbit_per_eV_per_atom": 0.71, "dimensions_of_bonding": 3, "is_polar": false, "nearest_neighbours_Å": {"Hf–Rh": 2.79, "Hf–Pd": 2.87}, "neighbours": {"Hf1": "8 Rh at 2.80 Å and 6 Hf (2 at 3.22 and 4 at 3.27 Å)", "Hf2": "8 Rh (4 at 2.79 and 4 at 2.83 Å) and 6 Hf (1 at 3.22, 1 at 3.23 and 4 at 3.27 Å)", "Hf3": "4 Rh at 2.84 Å, 4 Pd at 2.87 Å and 6 Hf (1 at 3.23, 4 at 3.27 and 1 at 3.42 Å)", "Rh1": "8 Hf (4 at 2.80 and 4 at 2.83 Å) and 6 Rh (1 at 3.17, 1 at 3.21 and 4 at 3.27 Å)", "Rh2": "8 Hf (4 at 2.79 and 4 at 2.84 Å), 5 Rh (1 at 3.21 and 4 at 3.27 Å) and 1 Pd at 3.37 Å", "Pd": "8 Hf at 2.87 Å, 4 Pd at 3.27 Å and 2 Rh at 3.37 Å"}, "lowest_mixture_of_other_formulas": [{"formula": "HfRh", "space_group": "Cmcm", "share_of_atoms": 0.8, "formation_energy_eV_per_atom": -0.946, "structure_is_by_analogy": true}, {"formula": "HfPd", "space_group": "Cmcm", "share_of_atoms": 0.2, "formation_energy_eV_per_atom": -0.684, "structure_is_by_analogy": true}], "energy_above_that_mixture_meV_per_atom": 68}, "notes_on_the_results": {"notes": ["No lower state came from starting with parallel or opposed spins."]}, "run_times": {"relaxation_and_ground_state": ["The learned potential PET-MAD, first guess at the structure, which DFT may not use (10 atoms): 14 s on 4 vCPUs (AMD EPYC).", "r²SCAN single point, 9 runs (10 atoms): from 28 s (50 k-points, spin-polarised) to 85 s (256 k-points, spin-polarised, light settings) on 4 vCPUs (Intel Xeon), summing to 8.0 min.", "r²SCAN single point, 2 runs (20 atoms, 128 k-points, spin-polarised, light settings): 17 to 35 s each on 16 vCPUs (Intel Xeon).", "r²SCAN relaxation (10 atoms, 256 k-points, 5 steps): 17 s on 16 vCPUs (Intel Xeon).", "r²SCAN single point with band energies (10 atoms, 288 k-points, bands at 141 k-points): 18 s on 16 vCPUs (Intel Xeon).", "r²SCAN single point with density of states (10 atoms, 98 k-points, 784-point k-mesh for the density of states): 41 s on 4 vCPUs (Intel Xeon).", "r²SCAN+SOC single point with density of states (10 atoms, 98 k-points, 784-point k-mesh for the density of states): 42 s on 16 vCPUs (Intel Xeon).", "Together these used 70 vCPU-minutes."]}}